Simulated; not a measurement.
{"formula": "TaN", "space_group": "P-62m", "property": "dilute substitutional solute", "of": {"solute": "Zn"}, "method": {"name": "r²SCAN supercell, relaxed in a fixed cell and corrected for its strain", "program": "dft", "known_error": "In pure non-magnetic metals, plain r²SCAN missed 22 measured heats of solution by 0.13 eV on average and up to 0.5, 32 changes of volume by 0.6 Å³ and up to 3.8, with transition metals' the worst, and 18 bindings with a vacancy by 0.07 eV and up to 0.2, and all three heats at saturation were 0.3 to 0.7 eV too high; no compound was checked."}, "notes": ["One atom of Zn took the place of one of Ta or N in a supercell of 72 atoms that repeats every 10.2 Å, and the atoms were relaxed in the fixed cell. Each of three unlike sites was calculated.", "No site between the atoms was calculated. Each relaxation kept its starting symmetry, so a lower form with less would have been missed. Zero-point motion and the entropy of vibrations are left out.", "An element's sites are numbered in the order in which the structure lists them.", "The values leave out spin–orbit coupling."], "structure": {"cell": {"a": 5.201, "c": 2.908}, "sites": [["Ta", "1a", 0, 0, 0], ["Ta", "2d", "1/3", "2/3", 0.5], ["N", "3f", 0.3923, 0, 0]], "relaxed_in": "r²SCAN", "starting_structure": "a measured one from the Crystallography Open Database"}, "values": {"replaces": "Ta", "site": ["Ta", "1a", 0, 0, 0], "heat_of_solution_from_its_element_eV": 1.7, "chemical_potential_of_the_replaced_atom_for_that_heat_from_its_element_eV": -1.69, "heat_of_solution_at_saturation_eV": 1.7, "change_of_volume_Å3_per_solute_atom": -0.9}, "ground_state": {"method": "r²SCAN", "program": "dft", "energy_above_hull_meV_per_atom": 0, "magnetic_order": "none"}, "notes_on_the_results": {"notes": ["Its heat of solution on Ta1 is 1.70 eV, counted from hcp Zn (space group P6_3/mmc). That is for the growth of the host that favours the solute most, with a chemical potential, counted from the element at 0 K, of −1.69 eV for Ta, in equilibrium with N₂ gas at 1000 K and 1 bar. It would be 1.79 eV on Ta2 and 5.97 eV on N, in the growth that favours each. None of the compounds of Zn that were calculated would form first in that growth, so the heat at saturation is the same. The higher that is, the less dissolves.", "Relaxing moves the nearest atoms: 3 N by 0.01 Å inwards on average. By the cell's stress and the host's bulk modulus, each atom of Zn would shrink the crystal by 0.9 Å³, or 8% of a mean atom's volume. No moment was put on the solute."]}, "run_times": {"this_property": ["Choice of a supercell: 3 s on 16 vCPUs (Intel Xeon).", "r²SCAN single point, 3 runs (6 atoms, 2,592 k-points): 24 to 29 s each on 4 vCPUs (AMD EPYC), summing to 80 s.", "r²SCAN single point, 6 runs (72 atoms): from 60 s (3×3×3 k-mesh, spin-polarised) to 4.2 min (6×6×6 k-mesh) on 16 vCPUs (AMD EPYC), summing to 15 min.", "r²SCAN relaxation in a fixed cell, 6 runs (72 atoms, 3×3×3 k-mesh): from 40 s (4 steps) to 88 s (7 steps) on 16 vCPUs (AMD EPYC), summing to 5.7 min.", "Together these used 5.5 vCPU-hours.", "Its runs, timed or not, include those on the perfect crystal, but not any shared ones behind its elements' energies and its competing phases."]}}